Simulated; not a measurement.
{"formula": "FeTiO3", "space_group": "R-3", "property": "how the gap and the moments change with volume and pressure", "method": {"name": "a calculation under pressure, starting from the crystal as relaxed in PBEsol", "program": "our DFT code", "run_in": "PBEsol", "as_run": ["Our DFT code calculated the response to pressure, in PBEsol."], "in_general": "The crystal is held at 2% less and more volume, or 1% if its gap is narrow, with its shape and atoms relaxed, in the ground state's own method and magnetic order. The gap is that method's own, and not a hybrid's. No slope counts where the two sides differ widely, as when another band edge or spin state takes over. Our DFT code or VASP gives each cell's forces, stress, moments and levels. Our DFT code relaxes the atoms, and our own scripts do so for VASP, whose stress they correct for its cutoff. They also choose the cells and take differences.", "caveats": ["The ground state's runs didn't search the filling of the open d or f shell, so a state of lower energy, perhaps with a gap, may have been missed."]}, "values": {"gap's_slope_with_the_logarithm_of_the_volume_in_eV": null, "gap's_slope_with_pressure_in_meV_per_GPa": null, "least_direct_gap's_slope_with_the_logarithm_of_the_volume_in_eV": null, "growth_of_the_moments_for_1%_more_volume_in_%": 0.02, "bulk_modulus_under_hydrostatic_pressure_in_GPa": 203}, "structure": {"cell": {"a": 5.02, "c": 13.86}, "sites": [["Fe", "6c", 0, 0, 0.149], ["Ti", "6c", 0, 0, 0.3516], ["O", "18f", 0.0172, 0.3637, 0.9199]], "relaxed_in": "PBEsol", "starting_structure": "a measured one from the Crystallography Open Database"}, "notes_on_the_results": {"notes": ["Our DFT code calculated the response to pressure, in PBEsol.", "Under pressure: with 2% less and more volume (steps of 0.02 in ln V), and the shape and atoms relaxed, in the same magnetic order, the pressure changes by +4.24 and −3.86 GPa, which is a bulk modulus of 203 GPa. Each 1% of volume changes a by 0.28% and c by 0.45%.", "The integral of the spin density's size, which is 0.81 μB per atom, changes by −0.05% when squeezed and by +0.04% when stretched, so d ln m/d ln V is 0.02. The net moment doesn't change."]}, "run_times": {"this_calculation": ["Our DFT code, PBEsol relaxation in a fixed cell, 5 runs (10 atoms, 10×10×10 k-mesh, spin-polarised): from 14 s (2 steps) to 63 s (5 steps) on 16 vCPUs (AMD EPYC), summing to 2.7 min."]}}